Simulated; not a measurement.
{"formula": "MgBeSn2As4", "space_group": "I-4", "property": "point defect", "of": {"defect": "C on As's site"}, "method": {"name": "DD-RSH-CAM supercell at one k-point, with the atoms held where r²SCAN+rVV10 left them after a search in PBEsol, and corrected for its size", "program": "VASP 6.6.1, with our DFT code for the band gap and the permittivities, and pydefect 0.10.1 for the correction", "known_error": "Four deep acceptors' levels were 0.4 to 1.2 eV deeper than measured."}, "notes": ["Charges from +1 to −1 were calculated, in a supercell of 48 atoms whose images lie 10.9 Å apart. There, at one mean-value k-point, away from Γ, VASP relaxed ten defect structures with PBEsol, and then, with r²SCAN+rVV10, the best at each charge that the defect held. A relaxation stops, often at its first step in the second functional, once it is predicted to gain under 4 meV more in the first or 8 meV in the second, and that gain is counted. One that runs out of steps may have up to 50 meV left. The size correction (after Kumagai and Oba) uses a static permittivity of 13.0 to 13.3 by axis.", "Only the nearest neighbours are listed, so longer bonds may be left out.", "A shallow level's depth isn't the hybrid's own, since the model takes its mass and permittivity from the study in r²SCAN.", "The remaining notes are on the crystal's structure and ground state.", "With spin–orbit coupling a gap in r²SCAN+rVV10 is usually too narrow, so it needn't be nearer the real one than the gap without."], "caution": "Some of these results are doubtful; see the notes after them.", "structure": {"cell": {"a": 5.787, "c": 11.729}, "sites": [["Mg", "2a", 0, 0, 0], ["Be", "2c", 0, 0.5, 0.25], ["Sn", "2b", 0, 0, 0.5], ["Sn", "2d", 0, 0.5, 0.75], ["As", "8g", 0.2217, 0.273, 0.1341]], "relaxed_in": "r²SCAN+rVV10", "starting_structure": "a calculated one from the Open Quantum Materials Database"}, "values": {"host_band_gap_eV": 1.34, "stable_charges": [0, -1], "transition_levels": [{"charges": "0/-1", "above_valence_band_eV": 0.04, "below_conduction_band_eV": 1.3, "kind": "shallow acceptor"}]}, "ground_state": {"method": "r²SCAN+rVV10", "program": "our DFT code", "energy_above_hull_meV_per_atom": 23, "magnetic_order": "none"}, "notes_on_the_results": {"notes": ["VASP then ran DD-RSH-CAM on two of the defect's structures and on the perfect cell, with the atoms held. Those are the states that were stable in r²SCAN or might become so, and the hybrid hasn't tested any other charge. The valence-band top is the perfect cell's highest level, moved by r²SCAN's step from its k-point to the true top, and the gap of 1.3 eV is DD-RSH-CAM's by our DFT code. These values leave out spin–orbit coupling, which narrows the ground state's gap by 0.10 eV. DD-RSH-CAM's share of exact exchange falls from 100% at short range to 9% at long range, which is the inverse of the crystal's electronic permittivity, and is half way between at 0.4 Å.", "As the Fermi level rises through the gap, the defect's charge goes from 0 to −1. (0/−1) is shallow: no deeper state of its hole was found, and a hydrogen-like model with a calculated band mass of 0.46 free-electron masses binds it by roughly 0.036 eV. No positive state was found to be stable in the gap.", "Counting from the valence-band top, the study from r²SCAN+rVV10's energies, in HSE06's gap of 1.3 eV, has (0/−1) shallow, about 0.036 eV from the valence-band top by a hydrogen-like model.", "At a charge of −1, it has 1 Be at 1.79 Å, 1 Mg at 2.18 Å and 2 Sn at 2.19 Å, where As had 1 Be at 2.28 Å, 1 Mg at 2.57 Å and 2 Sn at 2.61 to 2.63 Å.", "In DD-RSH-CAM some of the charge is in a band at a charge of 0, so that state is left out.", "These further numbers aren't settled. A state at a charge of 0 isn't counted, since some of the charge is in a band. If it is counted, then by DD-RSH-CAM's own states, at 0 and −1, (0/−1) lies 0.03 eV above the valence-band top. The energy of so spread a hole depends on the cell. At its one k-point, the perfect crystal's highest filled level lies 0.37 eV below the valence-band top, and the hole gains up to 0.16 eV by exchange with itself.", "The remaining notes are on the crystal's structure and ground state.", "At its size, the gap in r²SCAN+rVV10 is typically 20 to 40% too narrow, by our tests, and can be under half the real one."]}, "run_times": {"this_property": ["Our DFT code, r²SCAN DFPT permittivity and Born charges with their ground state (8 atoms, 128 k-points, 9×9×9 k-mesh for the density and further k-points of its own for the field's response): 2.8 min on 4 vCPUs (AMD EPYC 9R45).", "Our DFT code, RPA@r²SCAN dielectric matrix at one q-point with its ground state (8 atoms, 4 k-points, 819 empty bands, 150 eV screening cutoff): 15 s on 16 vCPUs (AMD EPYC).", "Our DFT code, DD-RSH-CAM single point (8 atoms, 75 k-points): 56 s on 16 vCPUs (AMD EPYC).", "Our DFT code, DD-RSH-CAM's screened stand-in single point with band energies (8 atoms, 75 k-points, bands at 2 k-points): 69 s on 16 vCPUs (AMD EPYC).", "Our DFT code, r²SCAN single point, 2 runs (8 atoms): 7 s (200 k-points) and 8 s (4×4×4 k-mesh) on 4 vCPUs.", "Our DFT code, r²SCAN single point with band energies, 2 runs (8 atoms, 128 k-points): 10 s (bands at 8 k-points) and 16 s (bands at 97 k-points) on 4 vCPUs.", "Our DFT code, HSE06 single point with band energies (8 atoms, 75 k-points, bands at 2 k-points): 49 s on 16 vCPUs (AMD EPYC).", "Our DFT code, r²SCAN single point with band energies (8 atoms, 5×5×5 k-mesh, bands at 4 k-points): 8 s on 4 vCPUs (Intel Xeon 6975P-C).", "Our DFT code, r²SCAN DFPT Γ-point phonons, permittivity and Born charges with their ground state (8 atoms, 128 k-points, 9×9×9 k-mesh for the density and further k-points of its own for the field's response): 9.2 min on 4 vCPUs (Intel Xeon Platinum 8259CL).", "pydefect, finite-size charge corrections, 10 runs: 2 to 3 s each on 4 vCPUs (AMD EPYC), summing to 24 s.", "Its runs, timed or not, include those on the perfect crystal, and the semilocal search for the defect's structures."]}}